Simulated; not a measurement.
{"formula": "C6H4S4", "space_group": "P2_1/c", "property": "relaxed structure and formation energy", "method": {"name": "r²SCAN+rVV10", "program": "dft", "known_error": "On molecular and organic crystals with hydrogen in our tests, none with a Hubbard U, it put 14 formation energies 0.1 eV per atom below their measured enthalpies, and made volumes 5% too small, on average. Its competing phases and elements may have used any of our builds. Put on one zero, their energies agreed within 0.13 meV per atom in nine of ten, but about one magnetic run in fifty ended in another state."}, "notes": ["The hull is built from a list of measured and predicted phases of these elements, in the same method. Most of those were relaxed by a learned potential and then loosely by DFT, which in a few left the potential's cell as it was.", "The formation energy leaves out zero-point energy, which matters with so much hydrogen.", "The cohesive energy is relative to free atoms, and not to free molecules.", "An organic compound can lie far above the hull and still keep, since its bonds change only over high barriers.", "The groups are judged by their atoms' distances, and leave out bonds to metals.", "A label such as C1 counts that element's sites, in the structure's order.", "The formation energy is relative to graphite, H₂ molecules and orthorhombic S₈.", "Another structure of this formula may hold other molecules, as an isomer does, and then isn't a form of the same compound."], "caution": "Some of these results are doubtful; see the notes after them.", "structure": {"cell": {"a": 13.692, "b": 3.867, "c": 17.972, "beta": 127.54}, "sites": [["C", "4e", 0.0015, 0.0752, 0.4667], ["C", "4e", 0.0553, 0.668, 0.6872], ["C", "4e", 0.0675, 0.1441, 0.8739], ["C", "4e", 0.4211, 0.1683, 0.3053], ["C", "4e", 0.456, 0.6455, 0.1402], ["C", "4e", 0.4962, 0.4244, 0.4644], ["H", "4e", 0.1104, 0.5762, 0.759], ["H", "4e", 0.1256, 0.0338, 0.8582], ["H", "4e", 0.359, 0.0782, 0.2335], ["H", "4e", 0.4045, 0.5368, 0.1622], ["S", "4e", 0.1324, 0.6532, 0.1475], ["S", "4e", 0.1388, 0.2085, 0.4876], ["S", "4e", 0.3552, 0.1567, 0.8544], ["S", "4e", 0.3734, 0.7079, 0.5253]], "relaxed_in": "r²SCAN+rVV10", "before_relaxation": {"source": "a measured one from the Crystallography Open Database", "space_group": "P2_1/c", "cell": {"a": 13.832, "b": 3.933, "c": 18.126, "beta": 127.54}, "sites": [["C", "4e", 0.0011, 0.0749, 0.467], ["C", "4e", 0.0552, 0.6709, 0.6857], ["C", "4e", 0.0655, 0.1503, 0.874], ["C", "4e", 0.4228, 0.1712, 0.3073], ["C", "4e", 0.4564, 0.6501, 0.139], ["C", "4e", 0.4963, 0.4245, 0.4651], ["H", "4e", 0.0994, 0.589, 0.7469], ["H", "4e", 0.1163, 0.061, 0.8611], ["H", "4e", 0.3676, 0.097, 0.2475], ["H", "4e", 0.4118, 0.56, 0.1581], ["S", "4e", 0.1319, 0.6558, 0.1459], ["S", "4e", 0.1373, 0.2046, 0.4873], ["S", "4e", 0.3565, 0.1576, 0.8558], ["S", "4e", 0.374, 0.705, 0.5246]]}}, "values": {"formation_energy_eV_per_atom": 0.198, "energy_above_hull_meV_per_atom": 290, "cohesive_energy_eV_per_atom": 4.65, "band_gap_eV": 1.37, "gap_is_direct": true, "least_direct_gap_eV": 1.37, "density_g_per_cm3": 1.8, "volume_Å3_per_atom": 13.47, "magnetic_order": "none", "covalent_groups_of_non_metals_per_formula_unit": {"C6H4S4": 1}, "dimensions_of_bonding": 0, "is_polar": false, "nearest_neighbours_Å": {"C–H": 1.08, "C–C": 1.34, "C–S": 1.74}, "neighbours": {"C1 and C6": "1 C at 1.35 Å and 2 S at 1.75 to 1.76 Å", "C2, C3, C4 and C5": "1 H at 1.08 Å, 1 C at 1.34 Å and 1 S at 1.74 Å (C–C–S 118°)", "H1, H2, H3 and H4": "1 C at 1.08 Å", "S1, S2, S3 and S4": "2 C at 1.74 to 1.76 Å (95° apart)"}, "lowest_mixture_of_other_formulas": [{"formula": "CH4", "space_group": "I-43m", "share_of_atoms": 0.357, "formation_energy_eV_per_atom": -0.258, "structure_is_from": "the Materials Project"}, {"formula": "C", "share_of_atoms": 0.357}, {"formula": "S", "share_of_atoms": 0.286}], "energy_above_that_mixture_meV_per_atom": 290}, "measured": ["The calculation began from the structure of COD 2015485 (doi:10.1107/S0108270106022554).", "Measured: volume 13.96 Å³/atom (150 K, diffraction)."], "notes_on_the_results": {"notes": ["DFT reaches this structure both by itself and after a learned potential has taken the relaxation's first steps. No distortion of lower symmetry was looked for, except any that an order of spins or orbitals brings, so the crystal may be unstable against one.", "The strongest bonds, judged by their lengths, form separate C₆H₄S₄ groups, and the shortest contact between those is H–H at 2.43 Å. Between atoms other than H it is S–S at 3.28 Å.", "Another structure of this formula, in space group P-1, lies 4 meV per atom above the crystal, which counts as a tie, and its volume is about 5% larger.", "The relaxed crystal is itself among the listed phases.", "No moments survive from a start with parallel spins.", "The band gap is direct, at Γ.", "In our tests on crystals of molecules, so narrow a gap in r²SCAN+rVV10 was typically 25 to 40% narrower than HSE06's, which may itself be too narrow."]}, "run_times": {"relaxation_and_ground_state": ["The learned potential PET-MAD, first guess at the structure, which DFT may not use (56 atoms): 44 s on 4 vCPUs (AMD EPYC).", "r²SCAN+rVV10 single point, 2 runs (56 atoms, 18 k-points, spin-polarised): 19 to 24 s each on 16 vCPUs.", "r²SCAN+rVV10 relaxation, 4 runs (56 atoms): from 11 s (15 k-points, 6 steps) to 59 s (18 k-points, 13 steps) on 16 vCPUs, summing to 2.1 min.", "r²SCAN+rVV10 single point with band energies, 2 runs (56 atoms, 18 k-points): 20 s (bands at 19 k-points) and 31 s (bands at 39 k-points) on 16 vCPUs (Intel Xeon).", "Together these used 61 vCPU-minutes."]}}